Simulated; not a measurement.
{"formula": "Rh3Te4", "space_group": "C2/m", "property": "optical response and colour of a metal", "method": {"name": "r²SCAN", "program": "dft", "known_error": "In our tests on 21 metals, its reflectance near 633 nm missed the measured one by 4 percentage points in the median, but by 19 to 28 in copper, TiN and AuAl₂, and in an earlier test by 38 in VN."}, "notes": ["The spectrum is that of independent particles, without local fields or spin–orbit coupling. The free electrons' damping isn't calculated, but taken as 0.1 eV. The transitions between bands are smeared by 0.1 eV, and their lifetimes, which would smooth peaks and dips, are left out.", "A reflectance is a flat surface's at normal incidence, and the colour is that of its mirror reflection in daylight. They and ε are means over polarisations. The film is free-standing and has that mean ε, and the sunlight is AM1.5G. The sphere is far smaller than the wavelength, and a value for a range is a mean over photon energy.", "The lowest plasmon is taken as the first energy at which ε₁ rises through zero with an ε₂ under 2, or under 5 if that zero is sharp. The strongest peak of energy loss can lie far higher. Over 8 eV ε₁ often grazes zero, so the plasmon can be many eV wide, and another zero could have counted. Its energy hasn't been tested against measurement."], "structure": {"cell": {"a": 13.037, "b": 3.973, "c": 6.873, "beta": 119.12}, "sites": [["Rh", "2a", 0, 0, 0], ["Rh", "4i", 0.2648, 0, 0.2817], ["Te", "4i", 0.1217, 0, 0.4532], ["Te", "4i", 0.3661, 0, 0.0209]], "relaxed_in": "r²SCAN", "starting_structure": "a calculated one from the Materials Project"}, "values": {"unscreened_plasma_energy_of_free_electrons_eV": 3.6, "least_unscreened_plasma_energy_over_polarisations_eV": 3.05, "polarisation_of_plasmon_and_onset": "in the direction in which the crystal conducts best", "lowest_plasmon_eV": 20.06, "interband_onset_eV": null, "reflectance_percent": {"450 nm": 45, "550 nm": 48, "633 nm": 54, "650 nm": 55}, "permittivity_at_633_nm": {"ε1": -2.0, "ε2": 18}, "interband_ε2": {"0.5 eV": 42, "0.75 eV": 29, "1 eV": 26, "1.25 eV": 29, "1.5 eV": 25, "2 eV": 17, "3 eV": 12, "5 eV": 7.2}, "plasmonic_quality_−ε1/ε2_at_633_nm": 0.11, "colour_CIELAB": {"L*": 76, "a*": 2, "b*": 4, "C*": 5}, "sunlight_absorbed_by_an_opaque_piece_percent": 45, "daylight_through_a_10_nm_film_percent": 29, "width_of_hyperbolic_range_eV": 0.0, "absorption_of_a_small_sphere_in_water_um2_per_um3": {"400 to 700 nm": 18, "700 to 1350 nm": 5.2}, "mean_interband_ε2_from_800_to_2500_nm": 29}, "ground_state": {"method": "r²SCAN", "program": "dft", "energy_above_hull_meV_per_atom": 0, "magnetic_order": "none"}, "notes_on_the_results": {"notes": ["The free electrons' plasma energy is 3.60 eV (4.0 along b, 3.7 nearly perpendicular to the bc plane and 3.1 at 9° from c). The plasmon is given for light polarised in the direction in which the crystal conducts best. That polarisation's ε₁ first rises through zero at 0.90 eV, but with an ε₂ of 25 that is too damped to count as a plasmon. The lowest zero that is sharp, or has little loss, is the plasmon at 20.06 eV.", "For light polarised in the direction in which the crystal conducts best, the ε₂ of the transitions between bands is already over 1 at 0.3 eV, the lowest energy that is looked at, so no onset is given. A clear window, in which it stays under 1 just above the plasmon, is looked for only where the plasmon lies under 5 eV.", "The absorption of a small sphere of it in water has no strong, clear peak between 0.5 and 5 eV, but rises to 68 μm² per μm³ by 5 eV. The sphere's plasmon needs ε₁ near −3.5 and a small ε₂.", "From 1.99 eV to 4.71 eV, ε₁ is negative for one polarisation and positive for another, and that is the widest of several such stretches. But to count as hyperbolic it has to be larger in size than ε₂ in both, and no such range is 0.05 eV wide. Within that stretch it comes nearest at 3.92 eV, where ε is −2.8 + 9.0i along b and 2.7 + 8.5i at 16° from a."]}, "run_times": {"this_property": ["r²SCAN single point with independent-particle optics (7 atoms, 384 k-points, 60 empty bands): 62 min on 4 vCPUs (AMD EPYC)."]}}